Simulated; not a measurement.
{"material": "amorphous SiO₂/largely crystalline HfO₂ with an oxide layer of 75% Ta and 25% Dy", "family": "dipole layers between amorphous silica and largely crystalline hafnia", "design": {"dopant": "Dy", "codopant": "Ta", "share": 75}, "added_cations_1e14_per_cm2": {"Dy": 1.81, "Ta": 5.44}, "method": "Learned potentials made this structure. NEP89 quenched the two films, and PET-MAD relaxed them, and then, with every mass set to 25 u, melted the middle of the stack at 5000 K, held it at 3200 K for 4.5 ps, cooled it to 1400 K in 9 ps and then to 100 K, and relaxed it. r²SCAN in our DFT code at 500 eV (PAW, Γ point, dipole correction) then relaxed it for up to 12 steps, towards 0.12 eV/Å. Atoms tagged 0 stayed where the potentials put them, and those tagged 2 moved as one body. The undoped stacks' and crystalline oxides' values were calculated beforehand in our DFT code, with the same PAW files. A threshold shift is the vacuum step of a blank, which is the same stack with a layer of HfO₂, less this stack's. The learned potential is poor for open 4f shells, so it melted Y in place of Dy, and only the DFT relaxation tells the two apart. There Dy is trivalent, with its 4f electrons held in the core, so their levels are left out of the gap.", "check_against_measurements": "This method missed its check: for six elements, differences between mean shifts were 0.32 V off, where 0.25 was allowed and predicting no change gives 0.44. That supports a large change's direction, and not its size. The other quantities are unchecked. Measured with Dy alone, in other stacks: about −0.25 V from a 1 nm cap, of which an unknown share reached the interface (Van Elshocht et al., Journal of Vacuum Science and Technology B 27, 209, 2009).", "limits": "There is no silicon channel, gate metal or fixed charge, and the layer was put at the interface by hand. The potentials have no explicit long-range electrostatics. PET-MAD's energies favour large dipoles more than r²SCAN's do, so it probably exaggerates differences between layers. The slab's free faces can set its gap. The melt's height is fixed by an assumed volume for each oxide, which the added thickness mostly repeats.", "note": "This is one small glass. Its step scatters from glass to glass by 0.6 to 1.2 V, depending on the layer, so only the mean of many is a prediction. A state's shares are as our DFT code divides it among the atoms, and another division would give other shares.", "caution": "Some of these results are doubtful; see the notes after them.", "zero_of_the_shifts": "The blank only adds HfO₂ to HfO₂, which should shift nothing, yet its vacuum step lies 0.26 ± 0.05 V from that of the stack with no layer, for an unknown cause. So the zero of these shifts is unsure by about that much, and those from the blank were mostly more negative than the measured ones. This layer's mean shift is negative from the blank and positive from the stack with no layer, so the calculation doesn't show which way it moves a threshold.", "threshold_shift_of_all_cells_V": {"mean": -0.129, "standard_error": 0.079, "cells": 127, "mean_from_the_stack_with_no_layer": 0.136}, "r2SCAN": {"vacuum_step_hafnia_less_silica_eV": -1.346, "slab_gap_eV": 3.889, "highest_filled_state_shares": {"Si": 0.0, "O": 0.95, "Hf": 0.04, "Ta": 0.01, "Dy": 0.0}, "lowest_empty_state_shares": {"Si": 0.0, "O": 0.34, "Hf": 0.09, "Ta": 0.57, "Dy": 0.0}, "threshold_shift_V": -0.046, "largest_force_left_eV_per_angstrom": 0.342, "dopants": {"Dy": {"effective_coordination_number": 5.24, "oxygen_bond_angstrom": 2.243, "share_of_its_oxygens_on_Si": 0.25, "share_of_its_oxygens_on_Hf": 0.58}, "Ta": {"effective_coordination_number": 4.77, "oxygen_bond_angstrom": 1.925, "share_of_its_oxygens_on_Si": 0.12, "share_of_its_oxygens_on_Hf": 0.62}}, "Si_O_Si_bridges": 45, "oxygens_on_one_Si": 6, "O_O_bonds": 0}, "structure_from_the_learned_potentials": {"cell_angstrom": [10.5, 10.5, 30.0], "elements": "Si O O O O O O O O O Si Si O Si O O O O O Si O O Si Si Si O O Si O O O O O Si Si Si Si O O O Si O Si O O Si O Si O O O O O O O Si Si O O Si O Si Si O O Si O O O O O Si Hf Hf O Hf Hf O O O Hf O Hf O O O O O O O O O O O Hf Hf O O O O O O O O O O O Hf O O O Hf O Hf Hf O Hf O O Hf O Hf Hf O O Hf O O Hf O O Hf Hf O Hf O O O Hf O Hf O O Hf O O O Ta Dy O O O O Ta Dy O O Ta O Ta O Ta O O Ta O O O O O", "tags": "01001000000011111010000110011010001111010101011010101011001001100001111011121212221222222221112211222112122112121211121212221112211121211112122111111111111111111111111111", "positions_angstrom": [[1.001, 0.464, 6.464], [0.686, 9.051, 10.223], [0.733, 9.462, 5.837], [10.414, 1.648, 6.122], [2.963, 7.848, 10.694], [9.079, 9.995, 8.801], [3.467, 5.588, 7.676], [7.79, 6.24, 5.476], [2.524, 7.428, 5.851], [0.857, 7.606, 7.789], [3.625, 1.691, 6.928], [9.263, 5.832, 6.059], [9.142, 1.716, 12.555], [3.973, 8.881, 11.457], [6.329, 2.25, 12.405], [8.142, 4.115, 12.53], [7.329, 6.608, 11.725], [1.061, 4.887, 8.025], [1.128, 7.452, 12.428], [0.24, 6.236, 8.419], [2.949, 3.075, 7.414], [9.174, 3.035, 8.156], [0.988, 7.881, 6.186], [6.615, 5.621, 10.585], [2.372, 3.758, 11.425], [4.939, 6.402, 5.528], [7.831, 2.153, 6.098], [0.156, 1.58, 11.969], [0.15, 5.624, 13.948], [4.55, 7.909, 7.608], [4.994, 2.059, 10.152], [6.599, 3.22, 8.156], [0.977, 0.293, 8.07], [2.572, 4.368, 8.288], [7.9, 2.637, 12.042], [0.096, 10.299, 9.362], [1.517, 6.058, 13.284], [7.468, 9.088, 10.73], [10.41, 6.859, 5.466], [5.316, 8.268, 12.129], [3.802, 6.824, 6.643], [7.952, 2.43, 10.412], [9.294, 2.764, 6.532], [7.796, 4.913, 9.733], [5.089, 1.95, 6.26], [6.921, 8.215, 12.0], [2.723, 3.993, 9.853], [7.906, 3.385, 9.133], [2.159, 5.198, 12.069], [3.947, 0.714, 8.161], [3.22, 9.531, 12.742], [9.305, 6.053, 7.683], [0.07, 0.947, 10.487], [6.349, 5.993, 7.638], [5.604, 4.488, 11.134], [5.164, 2.945, 11.489], [7.565, 9.588, 9.132], [6.233, 4.165, 5.701], [0.518, 6.492, 10.015], [6.339, 5.727, 6.031], [6.504, 0.295, 8.906], [4.981, 0.642, 9.397], [1.33, 7.691, 10.82], [2.498, 0.951, 6.016], [7.126, 8.416, 8.113], [6.422, 2.822, 6.569], [9.533, 4.225, 5.806], [1.015, 2.935, 11.722], [5.755, 6.818, 9.856], [3.668, 3.032, 12.13], [4.45, 9.988, 10.392], [5.906, 7.376, 8.343], [1.925, 2.809, 20.474], [8.954, 3.165, 20.32], [1.164, 3.688, 18.61], [8.77, 7.11, 24.105], [5.419, 8.441, 20.446], [1.766, 8.364, 22.521], [0.052, 7.141, 20.423], [1.769, 0.389, 22.716], [3.519, 9.776, 23.004], [5.268, 8.364, 22.523], [0.822, 7.965, 16.825], [0.022, 5.96, 24.529], [3.518, 3.153, 24.476], [8.769, 5.637, 22.719], [0.019, 8.4, 24.478], [5.267, 3.114, 22.519], [7.015, 3.152, 24.475], [7.018, 8.402, 24.48], [3.52, 0.713, 24.529], [0.416, 8.919, 18.43], [7.423, 1.772, 19.948], [8.729, 4.623, 18.985], [3.519, 4.525, 23.004], [0.019, 9.775, 23.007], [1.98, 0.122, 19.387], [3.693, 1.947, 20.285], [0.019, 3.152, 24.474], [7.018, 0.713, 24.534], [1.769, 3.115, 22.52], [3.443, 5.899, 17.109], [0.991, 1.193, 17.227], [3.52, 5.962, 24.532], [7.593, 8.411, 13.481], [8.768, 8.364, 22.523], [5.271, 0.389, 22.715], [8.823, 5.822, 17.094], [7.773, 6.31, 15.37], [5.268, 5.639, 22.716], [0.103, 4.365, 20.922], [7.018, 9.775, 23.009], [5.092, 4.321, 15.396], [1.77, 7.109, 24.103], [10.465, 0.378, 18.956], [9.353, 7.932, 16.274], [5.587, 2.55, 20.343], [8.768, 0.388, 22.72], [7.049, 4.159, 20.939], [5.269, 1.86, 24.103], [7.078, 7.061, 20.842], [8.769, 1.86, 24.104], [5.268, 7.11, 24.105], [7.017, 5.963, 24.529], [5.194, 6.828, 19.132], [1.711, 8.758, 20.316], [10.376, 9.67, 20.856], [0.019, 0.712, 24.53], [1.77, 1.862, 24.103], [2.819, 8.666, 16.972], [3.601, 9.265, 20.977], [1.169, 5.704, 19.593], [7.017, 4.526, 23.004], [7.132, 2.366, 16.607], [0.02, 4.526, 23.004], [6.801, 5.103, 17.363], [8.563, 10.021, 18.877], [6.988, 9.574, 20.865], [8.732, 8.298, 20.263], [1.772, 5.64, 22.713], [7.488, 8.353, 15.574], [3.515, 8.403, 24.475], [8.768, 3.114, 22.521], [6.883, 5.612, 19.446], [5.642, 7.859, 16.29], [0.943, 0.753, 13.127], [8.183, 7.112, 18.602], [0.39, 3.014, 17.036], [3.408, 0.588, 17.738], [2.665, 5.914, 14.459], [3.814, 3.026, 17.052], [1.64, 3.565, 15.737], [0.051, 1.847, 20.384], [2.119, 10.169, 14.136], [8.639, 5.865, 13.496], [3.108, 0.49, 15.4], [7.321, 10.145, 16.554], [3.28, 4.611, 15.812], [9.233, 1.913, 18.089], [4.32, 7.687, 17.589], [2.49, 7.22, 19.31], [5.744, 3.505, 17.105], [4.788, 9.287, 18.588], [9.487, 4.033, 16.349], [7.469, 0.919, 17.956], [5.578, 1.455, 18.324], [2.75, 4.607, 20.566], [5.439, 4.0, 19.03], [0.414, 6.136, 17.613], [1.122, 8.883, 14.964]]}, "structure_after_r2SCAN": {"cell_angstrom": [10.5, 10.5, 30.0], "elements": "Si O O O O O O O O O Si Si O Si O O O O O Si O O Si Si Si O O Si O O O O O Si Si Si Si O O O Si O Si O O Si O Si O O O O O O O Si Si O O Si O Si Si O O Si O O O O O Si Hf Hf O Hf Hf O O O Hf O Hf O O O O O O O O O O O Hf Hf O O O O O O O O O O O Hf O O O Hf O Hf Hf O Hf O O Hf O Hf Hf O O Hf O O Hf O O Hf Hf O Hf O O O Hf O Hf O O Hf O O O Ta Dy O O O O Ta Dy O O Ta O Ta O Ta O O Ta O O O O O", "tags": "01001000000011111010000110011010001111010101011010101011001001100001111011121212221222222221112211222112122112121211121212221112211121211112122111111111111111111111111111", "positions_angstrom": [[1.001, 0.464, 6.464], [0.645, 9.163, 10.184], [0.733, 9.462, 5.837], [10.414, 1.648, 6.122], [2.917, 7.96, 10.606], [9.079, 9.995, 8.801], [3.467, 5.588, 7.676], [7.79, 6.24, 5.476], [2.524, 7.428, 5.851], [0.857, 7.606, 7.789], [3.625, 1.691, 6.928], [9.263, 5.832, 6.059], [9.148, 1.727, 12.506], [3.911, 8.936, 11.466], [6.248, 2.156, 12.33], [7.977, 4.024, 12.406], [7.284, 6.615, 11.89], [1.061, 4.887, 8.025], [1.048, 7.665, 12.313], [0.24, 6.236, 8.419], [2.949, 3.075, 7.414], [9.174, 3.035, 8.156], [0.988, 7.881, 6.186], [6.65, 5.626, 10.677], [2.342, 3.883, 11.42], [4.939, 6.402, 5.528], [7.831, 2.153, 6.098], [0.155, 1.732, 11.861], [-0.093, 5.701, 13.515], [4.55, 7.909, 7.608], [4.954, 2.132, 10.081], [6.599, 3.22, 8.156], [0.977, 0.293, 8.07], [2.572, 4.368, 8.288], [7.823, 2.528, 11.96], [0.062, 10.387, 9.34], [1.314, 6.262, 13.093], [7.445, 9.044, 10.671], [10.41, 6.859, 5.466], [5.22, 8.19, 12.024], [3.802, 6.824, 6.643], [7.916, 2.34, 10.344], [9.294, 2.764, 6.532], [7.804, 4.89, 9.786], [5.089, 1.95, 6.26], [6.832, 8.246, 11.952], [2.736, 4.078, 9.858], [7.906, 3.385, 9.133], [2.207, 5.325, 12.1], [3.947, 0.714, 8.161], [3.195, 9.538, 12.8], [9.305, 6.053, 7.683], [0.058, 1.105, 10.384], [6.349, 5.993, 7.638], [5.574, 4.506, 11.156], [5.103, 2.964, 11.455], [7.565, 9.588, 9.132], [6.233, 4.165, 5.701], [0.508, 6.549, 9.996], [6.339, 5.727, 6.031], [6.504, 0.295, 8.906], [4.982, 0.672, 9.402], [1.291, 7.809, 10.724], [2.498, 0.951, 6.016], [7.126, 8.416, 8.113], [6.422, 2.822, 6.569], [9.533, 4.225, 5.806], [0.908, 3.156, 11.63], [5.832, 6.807, 9.862], [3.604, 3.073, 12.098], [4.434, 10.091, 10.465], [5.906, 7.376, 8.343], [1.534, 3.406, 20.18], [8.546, 3.87, 20.11], [0.78, 4.332, 18.337], [8.345, 7.782, 23.804], [4.966, 9.09, 20.136], [1.341, 9.036, 22.22], [-0.354, 7.821, 20.058], [1.344, 1.062, 22.415], [3.094, 10.449, 22.704], [4.844, 9.037, 22.222], [0.44, 8.521, 16.533], [-0.403, 6.632, 24.228], [3.094, 3.826, 24.175], [8.344, 6.31, 22.418], [-0.406, 9.072, 24.177], [4.842, 3.786, 22.219], [6.59, 3.824, 24.174], [6.593, 9.075, 24.18], [3.095, 1.386, 24.228], [0.254, 9.67, 18.052], [7.139, 2.462, 19.578], [8.337, 5.241, 18.699], [3.094, 5.197, 22.704], [-0.406, 10.447, 22.706], [1.559, 0.906, 19.255], [3.344, 2.613, 19.912], [-0.406, 3.824, 24.173], [6.593, 1.385, 24.233], [1.344, 3.787, 22.219], [3.191, 6.305, 16.991], [0.743, 1.9, 17.031], [3.095, 6.635, 24.231], [7.342, 8.941, 13.31], [8.343, 9.037, 22.222], [4.846, 1.061, 22.414], [8.444, 6.482, 16.924], [7.453, 6.85, 15.165], [4.843, 6.311, 22.415], [-0.295, 5.051, 20.636], [6.593, 10.447, 22.708], [4.738, 4.821, 15.144], [1.345, 7.782, 23.802], [10.082, 1.03, 18.648], [8.96, 8.487, 16.147], [5.254, 3.147, 20.061], [8.343, 1.06, 22.419], [6.631, 4.804, 20.66], [4.844, 2.532, 23.802], [6.646, 7.71, 20.591], [8.344, 2.533, 23.804], [4.843, 7.782, 23.804], [6.592, 6.636, 24.228], [4.778, 7.442, 18.886], [1.31, 9.435, 19.998], [9.96, 10.323, 20.543], [-0.406, 1.385, 24.229], [1.345, 2.534, 23.802], [2.476, 8.828, 16.253], [3.184, 9.935, 20.679], [0.804, 6.344, 19.32], [6.592, 5.198, 22.704], [6.748, 2.966, 16.268], [-0.405, 5.198, 22.703], [6.418, 5.694, 17.122], [8.207, 10.614, 18.588], [6.518, 10.247, 20.538], [8.298, 8.946, 20.003], [1.347, 6.312, 22.412], [7.165, 8.85, 15.278], [3.09, 9.076, 24.174], [8.343, 3.786, 22.22], [6.426, 6.256, 19.19], [5.312, 8.377, 16.029], [1.117, 0.958, 12.899], [7.73, 7.748, 18.373], [-0.019, 3.63, 16.786], [3.043, 1.36, 17.584], [2.293, 6.428, 14.392], [3.468, 3.521, 16.829], [1.253, 4.121, 15.51], [-0.404, 2.546, 20.023], [2.022, 10.327, 14.093], [8.408, 5.437, 13.828], [2.819, 0.858, 15.362], [6.944, 10.705, 16.25], [2.933, 5.108, 15.645], [8.89, 2.409, 17.527], [3.944, 8.212, 17.245], [2.093, 7.882, 18.983], [5.401, 4.085, 16.852], [4.216, 9.858, 18.229], [9.091, 4.706, 15.936], [7.117, 1.477, 17.591], [5.261, 2.028, 18.064], [2.356, 5.214, 20.295], [5.044, 4.585, 18.774], [0.032, 6.693, 17.356], [0.528, 9.427, 14.707]]}, "notes_on_the_results": {"known_limit": "Where our DFT code holds a lanthanide's 4f shell in the core, it uses pslibrary's PAW files with an added f projector. That projector was set by agreement with VASP, so a repeat in VASP isn't wholly independent. "}, "run_times": ["melt and quench of 2 cells with the learned potential PET-MAD, 64 runs (170 atoms): 2,599 to 6,915 s each on 4 vCPUs (AMD EPYC, Intel Xeon).", "r²SCAN relaxation in our DFT code, 128 runs (170 atoms): 125 to 1,267 s each on 16 vCPUs (AMD EPYC, Intel Xeon).", "HSE06 single point in our DFT code, 4 runs (170 atoms): 543 to 1,200 s each on 16 vCPUs (AMD EPYC, Intel Xeon)."]}